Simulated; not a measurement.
{"material": "bilayer In₂Se₃", "family": "van der Waals bilayers", "design": {"layer": "In2Se3"}, "method": "The DFT code. r²SCAN+rVV10 with PAW at 500 eV (700 eV for the lattice) and 0.1 eV of Gaussian smearing, on two layers in about 14 Å or more of vacuum. The lattice and atoms are relaxed, and again with the layers pressed up to 1.2 Å closer, and the lower minimum is kept. Then one layer is moved in steps of 0.1 to 0.25 Å, and the planes of atoms are nudged. Band gaps are found on a k-mesh, where any spin–orbit shift is r²SCAN's, and any shift to HSE06 is interpolated from a mesh that may be coarser.", "check_against_measurements": {"summary": "Against the shear modes of few-layer graphene, hBN and 18 stacks of chalcogenides, measured by Raman scattering or pump and probe, the mean shear stiffness was 38% off in a change between two of them, and it met the check's bar only without Bi₂Te₃ (Zhao et al., 2014), which had been set aside beforehand. It was too low in every case, and by 26 to 62% in the tellurides, among them MnBi₂Te₄ (Bartram et al., 2022), the only magnet or ternary, and one crystal's softer direction was threefold off (Froehlicher et al., 2017). Against breathing modes the normal stiffness was too low in 17 of 20 crystals, and most of its error is from Bi₂Te₃ and MnBi₂Te₄, whose measurements others contradict. The gap was 0.15 Å wider on average than 26 bulk crystals' (Crystallography Open Database), or 0.08 Å without the four whose outermost atoms are pnictogens. The work of separation missed its bar, and at 0.19 J/m² off in a change did no better than predicting none.", "properties": {"shear stiffness": {"bar": "met", "least_change_taken_as_resolved": "40%"}, "normal stiffness": {"bar": "missed, with an error in a change of 76% on all 20 crystals, against a bar of 28%, and 104% for predicting no change", "least_change_taken_as_resolved": "80%"}, "gap between the layers": {"bar": "missed, with an error in a change of 0.33 Å, against a bar of 0.15, and 0.64 for predicting no change", "least_change_taken_as_resolved": "0.35 Å"}}, "failed": {"work of separation": "an error in a change of 0.19 J/m², against a bar of 0.10 and 0.19 for predicting no change"}}, "no_result": "The stack is not at a minimum: its energy falls as some of its planes move.", "run_times": ["r²SCAN+rVV10 relaxation of the lattice in the DFT code, 2 runs (10 atoms): 249 to 393 s each on 16 vCPUs (Intel Xeon).", "r²SCAN+rVV10 relaxation (10 atoms): 29 s on 16 vCPUs (Intel Xeon).", "r²SCAN+rVV10 relaxation, 2 runs (5 atoms): 119 to 148 s each on 4 vCPUs (Intel Xeon).", "r²SCAN+rVV10 single points, 6 runs (10 atoms): 74 to 429 s each on 16 vCPUs (AMD EPYC, Intel Xeon)."]}